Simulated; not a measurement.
{"formula": "CsNa2AuO2", "space_group": "Pnnm", "property": "electric field gradients and quadrupole couplings", "method": {"name": "r²SCAN", "program": "dft", "known_error": "These runs use's own PAW data, which differ from the ground state's."}, "notes": ["The gradients are for atoms at rest. Vzz is the tensor's principal value of largest size. A coupling is the size of eQVzz/h, for the isotope's tabulated quadrupole moment Q (Stone, IAEA, INDC(NDS)-0833, 2021).", "Spin–orbit coupling is left out, which can move the gradients at and beside Au. In our tests it moved some heavy elements' by next to nothing, and Bi's in Bi₂Se₃ by over half.", "The remaining notes are on the crystal's structure and ground state.", "In our tests on compounds of Rh, Ir, Pd, Pt or Au with oxygen or a halogen, the gap in r²SCAN was typically 30 to 50% narrower than HSE06's, which may itself be too wide.", "With spin–orbit coupling a gap in r²SCAN is usually too narrow, so it needn't be nearer the real one than the gap without."], "values": {"sites": {"Cs": {"Vzz_1e21_V_per_m2": -9.93, "asymmetry": 0.7, "isotope": "133Cs", "quadrupole_coupling_size_MHz": 0.824, "highest_NQR_line_MHz": 0.167}, "Na": {"Vzz_1e21_V_per_m2": 2.87, "asymmetry": 0.24, "isotope": "23Na", "quadrupole_coupling_size_MHz": 7.21, "highest_NQR_line_MHz": 3.64}, "Au": {"Vzz_1e21_V_per_m2": -57.1, "asymmetry": 0.04, "Vzz_axis": "towards a neighbouring O", "isotope": "197Au", "quadrupole_coupling_size_MHz": 755, "highest_NQR_line_MHz": 378}, "O": {"Vzz_1e21_V_per_m2": 10.9, "asymmetry": 0.01, "isotope": "17O", "quadrupole_coupling_size_MHz": 6.78, "highest_NQR_line_MHz": 2.03}}}, "structure": {"cell": {"a": 5.838, "b": 9.883, "c": 4.143}, "sites": [["Cs", "2a", 0, 0, 0], ["Na", "4g", 0.4665, 0.2217, 0], ["Au", "2c", 0, 0.5, 0], ["O", "4g", 0.1937, 0.6686, 0]], "relaxed_in": "r²SCAN", "starting_structure": "a calculated one, made by putting other elements into a structure from the Materials Project or the Crystallography Open Database and relaxing it with the learned potential PET-OMat"}, "ground_state": {"method": "r²SCAN", "program": "dft", "energy_above_hull_meV_per_atom": 0, "magnetic_order": "none"}, "notes_on_the_results": {"notes": ["Among the atoms of Au, Vzz lies along 2 different directions.", "By Löwdin's projections in the DFT code, Au's d orbitals hold 9.47 electrons, and dxy + dx²−y² − (dxz + dyz)/2 − dz² is +0.42, with z along the axis of Vzz. These counts move charge from anions to cations, so they compare only between sites with like neighbours, and to about 0.03 electron. A positive imbalance makes Vzz more positive, but uneven p orbitals, which aren't counted, often outweigh it.", "The gradient at Au is less sure than the known error says. Those of linear gold(I) were 11 to 38% too small, and those of square-planar gold(III) up to 1.9 mm/s off, most of all where the measured one is near zero."]}, "run_times": {"this_property": ["r²SCAN single point with electric field gradients (12 atoms, 168 k-points): 12 s on 4 vCPUs (Intel Xeon).", "r²SCAN single point (12 atoms, 168 k-points): 25 s on 4 vCPUs (Intel Xeon).", "Together these used 2.5 vCPU-minutes."]}}